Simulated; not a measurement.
{"formula": "GdO(NO3)", "space_group": "Aem2", "property": "orbital make-up of the electronic states", "method": {"name": "r²SCAN+rVV10, with Löwdin's projections of the states", "program": "our DFT code", "known_error": "In our tests on 61 crystals, our DFT code and VASP agreed within 0.05 eV on a centre and 1 point on a share nine times in ten, but another choice of orbitals often changes a share by 10 to 60% of itself, and typically moves a centre by 0.1 eV, or by 0.3 for an early metal's d and 0.7 for a metal's p."}, "notes": ["Our DFT code projects the states on free atoms' orbitals, made orthogonal by Löwdin's method, and our own script averages over energy, so counts and shares are approximate.", "A shell's centre is the mean energy of the middle 80% of its filled states, over all its element's atoms, and its marks are the means around their 10% and 90% points. Its count includes its share of the bonds, so a formally empty shell has one too.", "What a shell has below the lowest energy that is counted, as in the 2s bands of N, O and F, is left out, so its count can be short.", "r²SCAN puts Gd's filled 4f states about 3 eV too high, and its empty ones too low.", "Energies are from the valence-band top, and states are counted down to −12 eV. A shell may have gaps between its marks, so its centre is a mean and needn't be a level. Weight in a distant band can pull a mark far out, and the centre too.", "The shares of the highest filled and the lowest empty state are means over any states that are degenerate with them. Those within 0.3 eV can differ, since a flatter band nearby can outweigh that state.", "The rest of the states lies in shells that aren't named, such as most elements' outer s, or in no orbital, as between the atoms. Most metals' empty p shells aren't projected on, so their neighbours' counts and shares take in part of that weight.", "The d shell of Gd is wide enough to take in part of the neighbours' states, so its weight in the filled states can be too high.", "These states are calculated without spin–orbit coupling, which would split Gd 4f.", "The remaining notes are on the crystal's structure and ground state.", "The gap in r²SCAN+rVV10 is typically 20 to 30% too narrow, by our tests.", "r²SCAN+rVV10 can choose the wrong magnetic order, or give one to a crystal that really has none."], "caution": "The crystal's structure or ground state is in some doubt; see the notes after the results.", "structure": {"cell": {"a": 9.474, "b": 5.526, "c": 5.626}, "sites": [["Gd", "4c", 0.1225, 0.25, 0], ["N", "4c", 0.3508, 0.25, 0.3798], ["O", "4a", 0, 0, 0.2404], ["O", "4c", 0.4552, 0.25, 0.4978], ["O", "8d", 0.2895, 0.0548, 0.309]], "relaxed_in": "r²SCAN+rVV10", "starting_structure": "a calculated one, made by putting other elements into a structure from the Materials Project or the Crystallography Open Database and relaxing it with the learned potential PET-OMat"}, "values": {"filled_shells": {"Gd 5d": {"electrons_per_atom": 1.2, "centre_eV": -2.58, "lower_mark_eV": -7.0, "upper_mark_eV": -1.0}, "Gd 4f": {"electrons_per_atom": 7.1, "centre_eV": -2.28, "lower_mark_eV": -2.7, "upper_mark_eV": -1.6}, "N 2p": {"electrons_per_atom": 1.8, "centre_eV": -8.12, "lower_mark_eV": -8.6, "upper_mark_eV": -7.3}, "O 2p": {"electrons_per_atom": 4.5, "centre_eV": -2.82, "lower_mark_eV": -8.3, "upper_mark_eV": -0.5}}, "shares_within_0.3_eV_of_the_valence_band_top_percent": {"O 2p": 90, "Gd 4f": 5, "Gd 5d": 3, "the rest": 2}, "shares_within_0.3_eV_of_the_conduction_band_bottom_percent": {"O 2p": 50, "N 2p": 38, "Gd 5d": 6, "Gd 4f": 2, "the rest": 3}, "shares_of_the_highest_filled_state_percent": {"O 2p": 90, "Gd 4f": 7, "Gd 5d": 2, "the rest": 1}, "shares_of_the_lowest_empty_state_percent": {"O 2p": 48, "N 2p": 39, "Gd 5d": 7, "Gd 4f": 2, "the rest": 4}}, "ground_state": {"method": "r²SCAN+rVV10", "program": "our DFT code", "energy_above_hull_meV_per_atom": 0, "magnetic_order": "antiferromagnetic"}, "notes_on_the_results": {"notes": ["The remaining notes are on the crystal's structure and ground state.", "The crystal's relaxation moved far from the starting structure."]}, "run_times": {"this_property": ["Our DFT code, r²SCAN+rVV10 single point with density of states (12 atoms, 147 k-points, 1,176-point k-mesh for the density of states, spin-polarised): 2.3 min on 16 vCPUs (Intel Xeon)."]}}